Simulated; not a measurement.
{"series": "Ions by the loss of N2 from Mo(CO)ₙ(N2), in the gas", "what_changes": "the number of CO ligands, n", "about": "These values are gathered from the members' own records, and the series may have further members that aren't given here. A pair of members is compared in the methods that have both. The methods disagree on it if two put it in opposite orders, each by more than any stated margin, and it's otherwise too close to tell if one is within that margin. Signs are counted likewise. A percentage is null where the mean size is within the margin. Agreement between methods doesn't show that they're right.", "quantities": [{"quantity": "the threshold at 0 K of dissociative ionisation, in eV", "methods_and_checks": ["A threshold is the least energy that an electron has to bring for the parts at rest, with no barrier or resonance calculated, and a negative one means that the step gives out energy. Single points in PySCF, in a triple-zeta basis with diffuse functions (quadruple zeta for CCSD(T)), on ωB97X-D3(BJ) structures, with a shared spin–orbit shift and, unless the value is vertical, zero-point energy. A member may never have been made. Each ion has the lowest form that any start reached. Other isomers weren't searched for, and may lie lower. The check that follows covers only the members that are marked as within it. On 16 measured thresholds of dissociative ionisation (of halomethanes, three hydrides and three carbonyls), ωB97M-V is off by a mean of 0.25 eV (2.1%), which passes the limit of 3% that was set beforehand, as do its trends."], "members": [{"member": "e⁻ + Mo(N2) → Mo⁺ + N2 + 2 e⁻", "note": "Mo(N2) has its N2 only loosely held, 4.0 Å from Mo at the nearest, with no true bond.", "ωB97M-V": 6.9, "PBE0-D3(BJ)": 7.21, "r²SCAN-D4": 7.49, "B2GP-PLYP-D3(BJ)": 6.99, "CCSD(T)": 7.09}, {"member": "e⁻ + Mo(CO)(N2) → Mo(CO)⁺ + N2 + 2 e⁻", "note": "The methods disagree on the spin of Mo(CO)(N2): the triplet is lower in B2GP-PLYP-D3(BJ), by up to 0.09 eV. The relaxed Mo(CO)(N2) is taken as the quintet in every method.", "ωB97M-V": 6.8, "PBE0-D3(BJ)": 7.36, "r²SCAN-D4": 7.66, "B2GP-PLYP-D3(BJ)": 7.05, "CCSD(T)": 6.99}, {"member": "e⁻ + Mo(CO)2(N2) → Mo(CO)2⁺ + N2 + 2 e⁻", "note": "CCSD(T) is unsure, since its triples move it by 1.06 eV for this value.", "ωB97M-V": 7.75, "PBE0-D3(BJ)": 8.46, "r²SCAN-D4": 8.83, "B2GP-PLYP-D3(BJ)": 8.59, "CCSD(T)": 8.07}, {"member": "e⁻ + Mo(CO)5(N2) → Mo(CO)5⁺ + N2 + 2 e⁻", "note": "ωB97M-V lies 0.55 eV outside the other functionals' range for this value, so the main value is unsure. In smaller compounds of transition metals where it did so, CCSD(T) usually lay towards the others.", "ωB97M-V": 8.62, "PBE0-D3(BJ)": 9.18, "r²SCAN-D4": 9.41, "B2GP-PLYP-D3(BJ)": 9.35}], "agreement": {"margin": 0.05, "all methods": {"on_each_member's_sign": {"agree": 4, "disagree": 0}, "on_each_pair's_order": {"agree": 5, "disagree": 1}}, "PBE0-D3(BJ) against ωB97M-V": {"on_each_member's_sign": {"agree": 4, "disagree": 0}, "on_each_pair's_order": {"agree": 5, "disagree": 1}, "mean_difference": 0.535, "mean_absolute_difference_as_percent_of_the_mean_size": 7.1, "mean_absolute_difference_in_changes_between_members_as_percent_of_their_mean_size": 19.0}, "r²SCAN-D4 against ωB97M-V": {"on_each_member's_sign": {"agree": 4, "disagree": 0}, "on_each_pair's_order": {"agree": 5, "disagree": 1}, "mean_difference": 0.83, "mean_absolute_difference_as_percent_of_the_mean_size": 11.0, "mean_absolute_difference_in_changes_between_members_as_percent_of_their_mean_size": 24.4}, "B2GP-PLYP-D3(BJ) against ωB97M-V": {"on_each_member's_sign": {"agree": 4, "disagree": 0}, "on_each_pair's_order": {"agree": 5, "disagree": 1}, "mean_difference": 0.478, "mean_absolute_difference_as_percent_of_the_mean_size": 6.4, "mean_absolute_difference_in_changes_between_members_as_percent_of_their_mean_size": 43.3}, "CCSD(T) against ωB97M-V": {"on_each_member's_sign": {"agree": 3, "disagree": 0}, "on_each_pair's_order": {"agree": 3, "disagree": 0}, "mean_difference": 0.233, "mean_absolute_difference_as_percent_of_the_mean_size": 3.3, "mean_absolute_difference_in_changes_between_members_as_percent_of_their_mean_size": 13.7}}}, {"quantity": "the threshold at 0 K of dissociative attachment, with the electron on what remains, in eV", "methods_and_checks": ["A threshold is the least energy that an electron has to bring for the parts at rest, with no barrier or resonance calculated, and a negative one means that the step gives out energy. Single points in PySCF, in a triple-zeta basis with diffuse functions (quadruple zeta for CCSD(T)), on ωB97X-D3(BJ) structures, with a shared spin–orbit shift and, unless the value is vertical, zero-point energy. A member may never have been made. Each ion has the lowest form that any start reached. Other isomers weren't searched for, and may lie lower. Thresholds of attachment aren't checked against measurements."], "members": [{"member": "e⁻ + Mo(N2) → Mo⁻ + N2", "note": "Mo(N2) has its N2 only loosely held, 4.0 Å from Mo at the nearest, with no true bond.", "ωB97M-V": -0.63, "PBE0-D3(BJ)": -0.33, "r²SCAN-D4": -0.31, "B2GP-PLYP-D3(BJ)": -0.55, "CCSD(T)": -0.7}, {"member": "e⁻ + Mo(CO)(N2) → Mo(CO)⁻ + N2", "note": "The methods disagree on the spin of Mo(CO)(N2): the triplet is lower in B2GP-PLYP-D3(BJ), by up to 0.09 eV. The relaxed Mo(CO)(N2) is taken as the quintet in every method. The methods disagree on the spin of Mo(CO)⁻: the doublet is lower in B2GP-PLYP-D3(BJ), by up to 0.11 eV. The relaxed Mo(CO)⁻ is taken as the quartet in every method. Its own record has more doubts.", "ωB97M-V": -0.2, "PBE0-D3(BJ)": 0.15, "r²SCAN-D4": 0.26, "B2GP-PLYP-D3(BJ)": 0.06, "CCSD(T)": -0.32}, {"member": "e⁻ + Mo(CO)2(N2) → Mo(CO)2⁻ + N2", "ωB97M-V": 0.04, "PBE0-D3(BJ)": 0.11, "r²SCAN-D4": 0.12, "B2GP-PLYP-D3(BJ)": 0.12, "CCSD(T)": -0.2}, {"member": "e⁻ + Mo(CO)5(N2) → Mo(CO)5⁻ + N2", "ωB97M-V": -1.0, "PBE0-D3(BJ)": -1.13, "r²SCAN-D4": -1.22, "B2GP-PLYP-D3(BJ)": -1.02}], "agreement": {"margin": 0.05, "all methods": {"on_each_member's_sign": {"agree": 2, "disagree": 2}, "on_each_pair's_order": {"agree": 5, "disagree": 1}}, "PBE0-D3(BJ) against ωB97M-V": {"on_each_member's_sign": {"agree": 2, "disagree": 1, "too_close_to_tell": 1}, "on_each_pair's_order": {"agree": 5, "disagree": 0, "too_close_to_tell": 1}, "mean_difference": 0.148, "mean_absolute_difference_as_percent_of_the_mean_size": 45.5, "mean_absolute_difference_in_changes_between_members_as_percent_of_their_mean_size": 47.0}, "r²SCAN-D4 against ωB97M-V": {"on_each_member's_sign": {"agree": 2, "disagree": 1, "too_close_to_tell": 1}, "on_each_pair's_order": {"agree": 5, "disagree": 1}, "mean_difference": 0.16, "mean_absolute_difference_as_percent_of_the_mean_size": 57.8, "mean_absolute_difference_in_changes_between_members_as_percent_of_their_mean_size": 64.2}, "B2GP-PLYP-D3(BJ) against ωB97M-V": {"on_each_member's_sign": {"agree": 2, "disagree": 1, "too_close_to_tell": 1}, "on_each_pair's_order": {"agree": 6, "disagree": 0}, "mean_difference": 0.1, "mean_absolute_difference_as_percent_of_the_mean_size": 23.5, "mean_absolute_difference_in_changes_between_members_as_percent_of_their_mean_size": 23.7}, "CCSD(T) against ωB97M-V": {"on_each_member's_sign": {"agree": 2, "disagree": 0, "too_close_to_tell": 1}, "on_each_pair's_order": {"agree": 3, "disagree": 0}, "mean_difference": -0.143, "mean_absolute_difference_as_percent_of_the_mean_size": 49.4, "mean_absolute_difference_in_changes_between_members_as_percent_of_their_mean_size": 25.4}}}]}